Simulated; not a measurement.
{"formula": "W2Mn3Co", "space_group": "R-3m", "property": "plasma frequency and Fermi velocity", "method": {"name": "r²SCAN", "program": "The DFT code and BoltzTraP2 26.3.1", "known_error": "In our tests on 28 metals, its plasma frequencies missed the measured ones by 13% in the median and were mostly too high, most of all in the magnets Fe and FeSn, at 1.7 and 2.6 times the measured."}, "notes": ["BoltzTraP2 interpolated the bands from 1810 irreducible k-points. The sums over the Fermi surface are at 300 K, without spin–orbit coupling, averaged over magnetic domains. The plasma frequency is Drude's, unscreened. All electrons are taken to have one mean free path λ, which isn't calculated. Correlations that make electrons heavier are left out.", "These are the figures of the magnetic order that is given, and can change much with that order.", "The remaining notes are on the crystal's structure and ground state.", "r²SCAN puts the magnetic metals Cr, Fe and Co too low in energy beside many of their compounds, so one that has been made can seem unstable, most of all where that element is among its competing phases.", "r²SCAN can give a metal moments that are too large, or that the real one lacks, and can choose the wrong order."], "caution": "The crystal's structure or ground state is in some doubt; see the notes after the results.", "structure": {"cell": {"a": 4.754, "c": 11.72}, "sites": [["W", "6c", 0, 0, 0.3745], ["Mn", "9d", 0.5, 0, 0.5], ["Co", "3a", 0, 0, 0]], "relaxed_in": "r²SCAN", "starting_structure": "a calculated one from the Alexandria database"}, "values": {"plasma_frequency_eV": 3.29, "rms_fermi_velocity_1e5_m_per_s": 2.55, "resistivity_times_mean_free_path_1e-16_ohm_m2": 12.8, "lowest_plasma_frequency_eV": 3.12, "highest_plasma_frequency_eV": 3.61, "resistivity_times_mean_free_path_along_best_axis_1e-16_ohm_m2": 11.0, "resistivity_times_mean_free_path_along_worst_axis_1e-16_ohm_m2": 14.1, "spin_polarisation_of_current_percent": 15}, "ground_state": {"method": "r²SCAN", "program": "dft", "energy_above_hull_meV_per_atom": 211, "magnetic_order": "ferrimagnetic"}, "notes_on_the_results": {"notes": ["The plasma frequency is 3.12 eV in the ab plane and 3.61 along c, with a root mean square of 3.29.", "The resistivity times λ is 14.1 × 10⁻¹⁶ Ω m² in the ab plane and 11.0 along c, with a harmonic mean of 12.8.", "The mean plasma frequency is 2.50 eV for the majority spin and 2.14 eV for the minority spin, which add in squares. In these sums the two spins have 0.30 and 0.51 states per eV and atom, with root-mean-square velocities of 3.20 and 2.09 × 10⁵ m/s. With one relaxation time, the current's spin polarisation is 15%, in favour of the majority spin.", "The remaining notes are on the crystal's structure and ground state.", "A non-collinear magnetic order, of which none was calculated, is likely to be lower.", "In its magnetic order, a distortion strains the crystal by up to 0.9% and shifts atoms by up to 0.01 Å, which is averaged out in the structure that is given."]}, "run_times": {"this_property": ["r²SCAN single point with band energies, 7 runs (6 atoms, 1,152 k-points, spin-polarised): from 12 s (bands at 282 k-points) to 27 s (bands at 603 k-points) on 16 vCPUs (AMD EPYC), summing to 2.7 min.", "BoltzTraP2, band interpolation and Boltzmann transport, 3 runs (6 atoms, 11 bands): from 5 s (282 irreducible k-points) to 22 s (1,810 irreducible k-points) on 4 vCPUs (AMD EPYC), summing to 34 s.", "Together these used 45 vCPU-minutes."]}}